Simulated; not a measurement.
{"material": "amorphous Hf₀.₉Be₀.₁O₁.₉ on GaN", "family": "amorphous insulators on GaN and silicon carbide", "design": {"channel": "GaN", "host": "Hf", "guest": "Be", "share": 0.1, "nitrogen": 0}, "what": "one periodic stack of amorphous Hf₀.₉Be₀.₁O₁.₉ and GaN(0001), with two interfaces", "formula": "Be4Ga120Hf33H18N120O79", "method": "Quenched from the melt with the learned potential PET-MAD, and partly relaxed in r²SCAN with the channel's inner planes held. The barriers use this stack's line-up, HSE06 edges for the channel, and dielectric-dependent PBE0 edges for the vibrating glass. The channel is two mirrored halves, whose backs are capped with hydrogen and face each other across a gap.", "check_against_measurements": {"summary": "Barriers for holes were compared with 18 photoemission values from three groups, mostly of simple oxides on GaN. A change of insulator within one group's values was 0.63 eV off, against 1.03 eV for predicting no change, but among the metal oxides alone it was hardly better than predicting no change. Barriers for electrons failed the same check (1.6 eV off, no better than no change), and oxynitrides, the interface's own dipole and the other properties are unchecked.", "properties": {"barrier for holes": {"bar": "missed, with an error in a change of 0.63 eV, where 0.5 was allowed and predicting no change gives 1.03", "least_change_taken_as_resolved": "0.65 eV"}}, "failed": {"barrier for electrons": "an error in a change of 1.63 eV, against a bar of 0.50 and 1.60 for predicting no change"}}, "known_limit": "Against 12 measured cases on GaN and SiC, ten of this method's conduction edges were within about 0.8 eV, as often high as low. MgO's was about 3 eV too low, and that of an oxide of Al and Ti 1.5 eV too high. So a change in the barrier for electrons between insulators was no better than predicting none.", "caveats": ["By our own rule, a cell is partly crystallised if its cations' strongest Bragg peak is over half a perfect crystal's. Glassy ones have 0.15 to 0.4 of it, and some lie between.", "The hybrid's gaps of these glasses can miss those of real films by about 2 eV either way. Silica's is 9.9 eV against a measured 8.9 (Afanas'ev and Stesmans, 2000), and MgO's barriers on GaN are 2.3 eV for holes and 0.1 for electrons, against a measured 1.2 and 2.8 (Supardan and colleagues, 2019)."], "against_photoemission": "This very pair wasn't compared. In the check's HfO₂ on GaN, the barrier for holes is 0.31 eV above the median of 2 series of measurements (whose values span 1.3 eV). This design may miss by another amount.", "quench_ps": 13.8, "partly_crystallised": false, "strongest_bragg_peak_of_the_cations": 0.287, "barriers_ev": {"electrons": 1.635, "holes": 1.303}, "r2scan_gap_at_one_k_point_ev": 2.293, "largest_force_left_ev_angstrom": 0.079, "structure_from_learned_potential": {"lattice_angstrom": [[9.567, 5.524, 0.0], [-9.567, 5.524, 0.0], [0.0, 0.0, 44.392]], "sites_fractional": [["Ga", 0.9914, 0.4983, 0.635], ["Ga", 0.1687, 0.8366, 0.6308], ["Ga", 0.0075, 0.0004, 0.6361], ["Ga", 0.1654, 0.3385, 0.6322], ["Ga", 0.3292, 0.6675, 0.6299], ["Ga", 0.3321, 0.1692, 0.6305], ["Ga", 0.4994, 0.5052, 0.6325], ["Ga", 0.6646, 0.8354, 0.6326], ["Ga", 0.5012, 0.0066, 0.632], ["Ga", 0.666, 0.3371, 0.6317], ["Ga", 0.8328, 0.6722, 0.6313], ["Ga", 0.8346, 0.1685, 0.6319], ["N", 0.1587, 0.6632, 0.6183], ["N", 0.3353, 0.0035, 0.6164], ["N", 0.1641, 0.1691, 0.6187], ["N", 0.3318, 0.5021, 0.6169], ["N", 0.4986, 0.8378, 0.6176], ["N", 0.4988, 0.3375, 0.6178], ["N", 0.6661, 0.6712, 0.6173], ["N", 0.8382, 0.0003, 0.6199], ["N", 0.6691, 0.1714, 0.6174], ["N", 0.8315, 0.5036, 0.6179], ["N", 0.0019, 0.8369, 0.6177], ["N", 0.9969, 0.337, 0.6176], ["Ga", 0.1646, 0.6654, 0.5738], ["Ga", 0.334, 0.0003, 0.5731], ["Ga", 0.1654, 0.1664, 0.5742], ["Ga", 0.333, 0.4996, 0.5734], ["Ga", 0.5004, 0.8343, 0.5736], ["Ga", 0.5002, 0.3342, 0.5737], ["Ga", 0.6663, 0.6671, 0.5736], ["Ga", 0.8348, 0.9999, 0.5747], ["Ga", 0.6671, 0.1673, 0.5735], ["Ga", 0.8339, 0.5006, 0.5739], ["Ga", 0.0001, 0.8344, 0.5738], ["Ga", 0.9994, 0.3344, 0.5739], ["N", 0.0, 0.5, 0.5591], ["N", 0.1667, 0.8333, 0.5591], ["N", 0.0, 0.0, 0.5591], ["N", 0.1667, 0.3333, 0.5591], ["N", 0.3333, 0.6667, 0.5591], ["N", 0.3333, 0.1667, 0.5591], ["N", 0.5, 0.5, 0.5591], ["N", 0.6667, 0.8333, 0.5591], ["N", 0.5, 0.0, 0.5591], ["N", 0.6667, 0.3333, 0.5591], ["N", 0.8333, 0.6667, 0.5591], ["N", 0.8333, 0.1667, 0.5591], ["Ga", 0.0, 0.5, 0.515], ["Ga", 0.1667, 0.8333, 0.515], ["Ga", 0.0, 0.0, 0.515], ["Ga", 0.1667, 0.3333, 0.515], ["Ga", 0.3333, 0.6667, 0.515], ["Ga", 0.3333, 0.1667, 0.515], ["Ga", 0.5, 0.5, 0.515], ["Ga", 0.6667, 0.8333, 0.515], ["Ga", 0.5, 0.0, 0.515], ["Ga", 0.6667, 0.3333, 0.515], ["Ga", 0.8333, 0.6667, 0.515], ["Ga", 0.8333, 0.1667, 0.515], ["N", 0.1667, 0.6667, 0.5006], ["N", 0.3333, 1.0, 0.5006], ["N", 0.1667, 0.1667, 0.5006], ["N", 0.3333, 0.5, 0.5006], ["N", 0.5, 0.8333, 0.5006], ["N", 0.5, 0.3333, 0.5006], ["N", 0.6667, 0.6667, 0.5006], ["N", 0.8333, 1.0, 0.5006], ["N", 0.6667, 0.1667, 0.5006], ["N", 0.8333, 0.5, 0.5006], ["N", 0.0, 0.8333, 0.5006], ["N", 1.0, 0.3333, 0.5006], ["Ga", 0.1667, 0.6667, 0.4565], ["Ga", 0.3333, 1.0, 0.4565], ["Ga", 0.1667, 0.1667, 0.4565], ["Ga", 0.3333, 0.5, 0.4565], ["Ga", 0.5, 0.8333, 0.4565], ["Ga", 0.5, 0.3333, 0.4565], ["Ga", 0.6667, 0.6667, 0.4565], ["Ga", 0.8333, 1.0, 0.4565], ["Ga", 0.6667, 0.1667, 0.4565], ["Ga", 0.8333, 0.5, 0.4565], ["Ga", 0.0, 0.8333, 0.4565], ["Ga", 1.0, 0.3333, 0.4565], ["N", 0.0, 0.5, 0.4421], ["N", 0.1667, 0.8333, 0.4421], ["N", 0.0, 0.0, 0.4421], ["N", 0.1667, 0.3333, 0.4421], ["N", 0.3333, 0.6667, 0.4421], ["N", 0.3333, 0.1667, 0.4421], ["N", 0.5, 0.5, 0.4421], ["N", 0.6667, 0.8333, 0.4421], ["N", 0.5, 0.0, 0.4421], ["N", 0.6667, 0.3333, 0.4421], ["N", 0.8333, 0.6667, 0.4421], ["N", 0.8333, 0.1667, 0.4421], ["Ga", 0.0, 0.5, 0.398], ["Ga", 0.1667, 0.8333, 0.398], ["Ga", 0.0, 0.0, 0.398], ["Ga", 0.1667, 0.3333, 0.398], ["Ga", 0.3333, 0.6667, 0.398], ["Ga", 0.3333, 0.1667, 0.398], ["Ga", 0.5, 0.5, 0.398], ["Ga", 0.6667, 0.8333, 0.398], ["Ga", 0.5, 0.0, 0.398], ["Ga", 0.6667, 0.3333, 0.398], ["Ga", 0.8333, 0.6667, 0.398], ["Ga", 0.8333, 0.1667, 0.398], ["N", 0.1667, 0.6667, 0.3836], ["N", 0.3333, 1.0, 0.3836], ["N", 0.1667, 0.1667, 0.3836], ["N", 0.3333, 0.5, 0.3836], ["N", 0.5, 0.8333, 0.3836], ["N", 0.5, 0.3333, 0.3836], ["N", 0.6667, 0.6667, 0.3836], ["N", 0.8333, 1.0, 0.3836], ["N", 0.6667, 0.1667, 0.3836], ["N", 0.8333, 0.5, 0.3836], ["N", 0.0, 0.8333, 0.3836], ["N", 1.0, 0.3333, 0.3836], ["H", 0.3333, 1.0, 0.3606], ["H", 0.1667, 0.1667, 0.3606], ["H", 0.3333, 0.5, 0.3606], ["H", 0.5, 0.8333, 0.3606], ["H", 0.6667, 0.6667, 0.3606], ["H", 0.6667, 0.1667, 0.3606], ["H", 0.8333, 0.5, 0.3606], ["H", 0.0, 0.8333, 0.3606], ["H", 1.0, 0.3333, 0.3606], ["Ga", 0.9944, 0.4957, 0.0002], ["Ga", 0.168, 0.8306, 0.0015], ["Ga", 0.0042, 0.9953, 0.9989], ["Ga", 0.1611, 0.3267, 0.0022], ["Ga", 0.3326, 0.6667, 0.9999], ["Ga", 0.3316, 0.1603, 0.002], ["Ga", 0.4966, 0.4932, 0.9999], ["Ga", 0.6673, 0.8291, 0.9959], ["Ga", 0.4988, 0.9952, 0.0009], ["Ga", 0.6605, 0.3226, 0.0003], ["Ga", 0.834, 0.6624, 0.0008], ["Ga", 0.8338, 0.1623, 0.0], ["N", 0.1638, 0.6602, 0.0143], ["N", 0.3341, 0.9956, 0.0157], ["N", 0.1645, 0.1621, 0.0156], ["N", 0.3306, 0.4976, 0.0139], ["N", 0.5031, 0.8297, 0.0139], ["N", 0.4994, 0.3303, 0.015], ["N", 0.6649, 0.6628, 0.0127], ["N", 0.8334, 0.9938, 0.0123], ["N", 0.6663, 0.1604, 0.0147], ["N", 0.8273, 0.4925, 0.0147], ["N", 0.9996, 0.8276, 0.0154], ["N", 0.9963, 0.3304, 0.015], ["Ga", 0.1664, 0.6655, 0.0584], ["Ga", 0.3336, 0.9995, 0.0591], ["Ga", 0.1659, 0.1654, 0.0589], ["Ga", 0.3333, 0.5001, 0.0583], ["Ga", 0.5012, 0.833, 0.058], ["Ga", 0.5005, 0.3335, 0.0587], ["Ga", 0.6666, 0.667, 0.0576], ["Ga", 0.8332, 0.9984, 0.0573], ["Ga", 0.6669, 0.1661, 0.0586], ["Ga", 0.8326, 0.499, 0.0585], ["Ga", 0.0001, 0.8329, 0.0587], ["Ga", 0.9992, 0.333, 0.0588], ["N", 0.0, 0.5, 0.0729], ["N", 0.1667, 0.8333, 0.0729], ["N", 0.0, 0.0, 0.0729], ["N", 0.1667, 0.3333, 0.0729], ["N", 0.3333, 0.6667, 0.0729], ["N", 0.3333, 0.1667, 0.0729], ["N", 0.5, 0.5, 0.0729], ["N", 0.6667, 0.8333, 0.0729], ["N", 0.5, 0.0, 0.0729], ["N", 0.6667, 0.3333, 0.0729], ["N", 0.8333, 0.6667, 0.0729], ["N", 0.8333, 0.1667, 0.0729], ["Ga", 0.0, 0.5, 0.117], ["Ga", 0.1667, 0.8333, 0.117], ["Ga", 0.0, 0.0, 0.117], ["Ga", 0.1667, 0.3333, 0.117], ["Ga", 0.3333, 0.6667, 0.117], ["Ga", 0.3333, 0.1667, 0.117], ["Ga", 0.5, 0.5, 0.117], ["Ga", 0.6667, 0.8333, 0.117], ["Ga", 0.5, 0.0, 0.117], ["Ga", 0.6667, 0.3333, 0.117], ["Ga", 0.8333, 0.6667, 0.117], ["Ga", 0.8333, 0.1667, 0.117], ["N", 0.1667, 0.6667, 0.1314], ["N", 0.3333, 1.0, 0.1314], ["N", 0.1667, 0.1667, 0.1314], ["N", 0.3333, 0.5, 0.1314], ["N", 0.5, 0.8333, 0.1314], ["N", 0.5, 0.3333, 0.1314], ["N", 0.6667, 0.6667, 0.1314], ["N", 0.8333, 1.0, 0.1314], ["N", 0.6667, 0.1667, 0.1314], ["N", 0.8333, 0.5, 0.1314], ["N", 0.0, 0.8333, 0.1314], ["N", 1.0, 0.3333, 0.1314], ["Ga", 0.1667, 0.6667, 0.1755], ["Ga", 0.3333, 1.0, 0.1755], ["Ga", 0.1667, 0.1667, 0.1755], ["Ga", 0.3333, 0.5, 0.1755], ["Ga", 0.5, 0.8333, 0.1755], ["Ga", 0.5, 0.3333, 0.1755], ["Ga", 0.6667, 0.6667, 0.1755], ["Ga", 0.8333, 1.0, 0.1755], ["Ga", 0.6667, 0.1667, 0.1755], ["Ga", 0.8333, 0.5, 0.1755], ["Ga", 0.0, 0.8333, 0.1755], ["Ga", 1.0, 0.3333, 0.1755], ["N", 0.0, 0.5, 0.1899], ["N", 0.1667, 0.8333, 0.1899], ["N", 0.0, 0.0, 0.1899], ["N", 0.1667, 0.3333, 0.1899], ["N", 0.3333, 0.6667, 0.1899], ["N", 0.3333, 0.1667, 0.1899], ["N", 0.5, 0.5, 0.1899], ["N", 0.6667, 0.8333, 0.1899], ["N", 0.5, 0.0, 0.1899], ["N", 0.6667, 0.3333, 0.1899], ["N", 0.8333, 0.6667, 0.1899], ["N", 0.8333, 0.1667, 0.1899], ["Ga", 0.0, 0.5, 0.234], ["Ga", 0.1667, 0.8333, 0.234], ["Ga", 0.0, 0.0, 0.234], ["Ga", 0.1667, 0.3333, 0.234], ["Ga", 0.3333, 0.6667, 0.234], ["Ga", 0.3333, 0.1667, 0.234], ["Ga", 0.5, 0.5, 0.234], ["Ga", 0.6667, 0.8333, 0.234], ["Ga", 0.5, 0.0, 0.234], ["Ga", 0.6667, 0.3333, 0.234], ["Ga", 0.8333, 0.6667, 0.234], ["Ga", 0.8333, 0.1667, 0.234], ["N", 0.1667, 0.6667, 0.2484], ["N", 0.3333, 1.0, 0.2484], ["N", 0.1667, 0.1667, 0.2484], ["N", 0.3333, 0.5, 0.2484], ["N", 0.5, 0.8333, 0.2484], ["N", 0.5, 0.3333, 0.2484], ["N", 0.6667, 0.6667, 0.2484], ["N", 0.8333, 1.0, 0.2484], ["N", 0.6667, 0.1667, 0.2484], ["N", 0.8333, 0.5, 0.2484], ["N", 0.0, 0.8333, 0.2484], ["N", 1.0, 0.3333, 0.2484], ["H", 0.3333, 1.0, 0.2714], ["H", 0.1667, 0.1667, 0.2714], ["H", 0.3333, 0.5, 0.2714], ["H", 0.5, 0.8333, 0.2714], ["H", 0.6667, 0.6667, 0.2714], ["H", 0.6667, 0.1667, 0.2714], ["H", 0.8333, 0.5, 0.2714], ["H", 0.0, 0.8333, 0.2714], ["H", 1.0, 0.3333, 0.2714], ["Hf", 0.9103, 0.0927, 0.7572], ["Hf", 0.0693, 0.6361, 0.7471], ["O", 0.7429, 0.9164, 0.8487], ["O", 0.593, 0.6751, 0.787], ["Hf", 0.0174, 0.8178, 0.9347], ["O", 0.6563, 0.5639, 0.844], ["Hf", 0.7133, 0.2717, 0.7565], ["Hf", 0.6405, 0.8837, 0.8045], ["Hf", 0.273, 0.7079, 0.8076], ["O", 0.0756, 0.5589, 0.7908], ["O", 0.3332, 0.1701, 0.9617], ["O", 0.5539, 0.9821, 0.8375], ["O", 0.9508, 0.4771, 0.6781], ["O", 0.1731, 0.5577, 0.8459], ["O", 0.9143, 0.6299, 0.9042], ["O", 0.8363, 0.1692, 0.9577], ["Hf", 0.6765, 0.0204, 0.7017], ["O", 0.8753, 0.8512, 0.9094], ["O", 0.4719, 0.7297, 0.8351], ["O", 0.1831, 0.8284, 0.9602], ["O", 0.2162, 0.0477, 0.8], ["O", 0.0414, 0.9743, 0.6781], ["O", 0.5102, 0.8488, 0.7221], ["O", 0.3219, 0.6842, 0.672], ["O", 0.9706, 0.7097, 0.7211], ["O", 0.9246, 0.7407, 0.7939], ["Hf", 0.3874, 0.219, 0.7928], ["O", 0.093, 0.2893, 0.8443], ["Hf", 0.791, 0.4651, 0.9336], ["O", 0.0324, 0.2786, 0.7838], ["O", 0.3613, 0.3384, 0.7637], ["O", 0.8299, 0.6783, 0.6728], ["O", 0.5897, 0.2692, 0.8512], ["Hf", 0.7712, 0.6786, 0.8826], ["Hf", 0.7924, 0.5186, 0.7013], ["O", 0.8378, 0.9311, 0.7896], ["Hf", 0.0776, 0.8899, 0.8242], ["O", 0.7092, 0.6456, 0.7242], ["Hf", 0.2091, 0.3987, 0.7561], ["O", 0.4003, 0.3338, 0.8273], ["O", 0.8564, 0.6522, 0.959], ["Be", 0.7461, 0.8701, 0.9214], ["O", 0.4945, 0.5377, 0.6724], ["Be", 0.2473, 0.7596, 0.6864], ["O", 0.6206, 0.732, 0.898], ["O", 0.2941, 0.4654, 0.918], ["O", 0.725, 0.0832, 0.7844], ["Be", 0.9019, 0.8496, 0.775], ["O", 0.3528, 0.7001, 0.9579], ["O", 0.5716, 0.1009, 0.73], ["Hf", 0.4667, 0.6424, 0.9314], ["Be", 0.2119, 0.9941, 0.6873], ["Hf", 0.0012, 0.3836, 0.819], ["O", 0.0417, 0.2335, 0.8997], ["Hf", 0.0005, 0.3309, 0.6992], ["O", 0.3134, 0.0259, 0.72], ["Hf", 0.0017, 0.3377, 0.9328], ["O", 0.326, 0.1454, 0.6719], ["O", 0.6355, 0.4575, 0.7878], ["O", 0.6551, 0.3008, 0.9583], ["O", 0.2015, 0.8549, 0.6718], ["O", 0.9266, 0.7223, 0.8519], ["Hf", 0.6594, 0.1771, 0.8243], ["O", 0.655, 0.3505, 0.6737], ["Hf", 0.3019, 0.2969, 0.938], ["Hf", 0.4614, 0.5495, 0.8205], ["O", 0.84, 0.2044, 0.8425], ["Hf", 0.2013, 0.4312, 0.8764], ["O", 0.9851, 0.9379, 0.7481], ["O", 0.9131, 0.4924, 0.8446], ["O", 0.0806, 0.2315, 0.7301], ["O", 0.4652, 0.4797, 0.9578], ["O", 0.503, 0.0039, 0.9014], ["Hf", 0.3859, 0.9078, 0.7448], ["O", 0.1353, 0.3031, 0.9605], ["O", 0.3937, 0.7401, 0.9013], ["O", 0.1712, 0.8213, 0.9035], ["O", 0.0343, 0.0072, 0.8501], ["O", 0.7371, 0.003, 0.9055], ["O", 0.1891, 0.7968, 0.8381], ["O", 0.1135, 0.4838, 0.7322], ["O", 0.8285, 0.2032, 0.7316], ["Hf", 0.3399, 0.8538, 0.9293], ["O", 0.5326, 0.0487, 0.6735], ["Hf", 0.4961, 0.3643, 0.8699], ["O", 0.4053, 0.5501, 0.734], ["Hf", 0.0652, 0.6455, 0.8717], ["O", 0.805, 0.3564, 0.7984], ["O", 0.2134, 0.8032, 0.7741], ["Hf", 0.8984, 0.8428, 0.7083], ["O", 0.4028, 0.495, 0.8652], ["O", 0.0242, 0.9674, 0.9593], ["O", 0.0834, 0.5017, 0.9002], ["O", 0.8377, 0.167, 0.6739], ["O", 0.241, 0.7473, 0.7207], ["Hf", 0.6656, 0.1209, 0.9304], ["Hf", 0.5632, 0.5227, 0.7527], ["O", 0.5331, 0.1652, 0.7865], ["Hf", 0.5659, 0.8788, 0.8745], ["O", 0.6421, 0.8427, 0.6742], ["Hf", 0.4885, 0.1827, 0.6983], ["O", 0.452, 0.841, 0.7835], ["O", 0.6542, 0.8061, 0.9534], ["O", 0.8017, 0.9584, 0.7216], ["O", 0.501, 0.996, 0.9589], ["O", 0.1457, 0.3567, 0.6722], ["O", 0.6488, 0.4838, 0.9031], ["O", 0.9656, 0.4733, 0.9584], ["O", 0.2951, 0.5247, 0.7961], ["Hf", 0.9323, 0.1007, 0.8633], ["O", 0.8601, 0.4622, 0.74], ["Hf", 0.8037, 0.5512, 0.8163], ["Hf", 0.4696, 0.6717, 0.696], ["O", 0.3476, 0.2508, 0.8984], ["O", 0.809, 0.3089, 0.9125], ["O", 0.5962, 0.3546, 0.7296]]}, "structure_after_r2scan": {"lattice_angstrom": [[9.567, 5.524, 0.0], [-9.567, 5.524, 0.0], [0.0, 0.0, 44.392]], "sites_fractional": [["Ga", 0.9943, 0.4993, 0.6348], ["Ga", 0.1706, 0.838, 0.6311], ["Ga", 0.0071, 0.0007, 0.6356], ["Ga", 0.1675, 0.339, 0.6321], ["Ga", 0.3315, 0.6686, 0.6302], ["Ga", 0.3341, 0.1698, 0.6308], ["Ga", 0.5013, 0.5066, 0.6323], ["Ga", 0.6665, 0.8363, 0.6323], ["Ga", 0.5041, 0.0079, 0.6319], ["Ga", 0.6686, 0.3388, 0.6314], ["Ga", 0.8351, 0.6731, 0.6314], ["Ga", 0.8372, 0.1703, 0.6319], ["N", 0.1615, 0.665, 0.6184], ["N", 0.3374, 0.0045, 0.6166], ["N", 0.1661, 0.1696, 0.6187], ["N", 0.3336, 0.5034, 0.6169], ["N", 0.5005, 0.8386, 0.6176], ["N", 0.5006, 0.3386, 0.6179], ["N", 0.6686, 0.6723, 0.6173], ["N", 0.8388, 0.0017, 0.6195], ["N", 0.6716, 0.1731, 0.6173], ["N", 0.8344, 0.5051, 0.6179], ["N", 0.004, 0.8374, 0.6176], ["N", 0.9995, 0.3383, 0.6176], ["Ga", 0.1649, 0.6656, 0.574], ["Ga", 0.3343, 0.0005, 0.5732], ["Ga", 0.1657, 0.1666, 0.5743], ["Ga", 0.3333, 0.5, 0.5734], ["Ga", 0.5004, 0.8345, 0.5736], ["Ga", 0.5001, 0.3343, 0.5738], ["Ga", 0.6669, 0.6674, 0.5736], ["Ga", 0.8348, 0.0001, 0.5746], ["Ga", 0.6675, 0.1676, 0.5736], ["Ga", 0.8342, 0.5008, 0.5739], ["Ga", 0.0005, 0.8344, 0.5738], ["Ga", 0.9999, 0.3346, 0.5739], ["N", 0.0, 0.5, 0.5591], ["N", 0.1667, 0.8333, 0.5591], ["N", 0.0, 0.0, 0.5591], ["N", 0.1667, 0.3333, 0.5591], ["N", 0.3333, 0.6667, 0.5591], ["N", 0.3333, 0.1667, 0.5591], ["N", 0.5, 0.5, 0.5591], ["N", 0.6667, 0.8333, 0.5591], ["N", 0.5, 0.0, 0.5591], ["N", 0.6667, 0.3333, 0.5591], ["N", 0.8333, 0.6667, 0.5591], ["N", 0.8333, 0.1667, 0.5591], ["Ga", 0.0, 0.5, 0.515], ["Ga", 0.1667, 0.8333, 0.515], ["Ga", 0.0, 0.0, 0.515], ["Ga", 0.1667, 0.3333, 0.515], ["Ga", 0.3333, 0.6667, 0.515], ["Ga", 0.3333, 0.1667, 0.515], ["Ga", 0.5, 0.5, 0.515], ["Ga", 0.6667, 0.8333, 0.515], ["Ga", 0.5, 0.0, 0.515], ["Ga", 0.6667, 0.3333, 0.515], ["Ga", 0.8333, 0.6667, 0.515], ["Ga", 0.8333, 0.1667, 0.515], ["N", 0.1667, 0.6667, 0.5006], ["N", 0.3333, 1.0, 0.5006], ["N", 0.1667, 0.1667, 0.5006], ["N", 0.3333, 0.5, 0.5006], ["N", 0.5, 0.8333, 0.5006], ["N", 0.5, 0.3333, 0.5006], ["N", 0.6667, 0.6667, 0.5006], ["N", 0.8333, 1.0, 0.5006], ["N", 0.6667, 0.1667, 0.5006], ["N", 0.8333, 0.5, 0.5006], ["N", 0.0, 0.8333, 0.5006], ["N", 1.0, 0.3333, 0.5006], ["Ga", 0.1667, 0.6667, 0.4565], ["Ga", 0.3333, 1.0, 0.4565], ["Ga", 0.1667, 0.1667, 0.4565], ["Ga", 0.3333, 0.5, 0.4565], ["Ga", 0.5, 0.8333, 0.4565], ["Ga", 0.5, 0.3333, 0.4565], ["Ga", 0.6667, 0.6667, 0.4565], ["Ga", 0.8333, 1.0, 0.4565], ["Ga", 0.6667, 0.1667, 0.4565], ["Ga", 0.8333, 0.5, 0.4565], ["Ga", 0.0, 0.8333, 0.4565], ["Ga", 1.0, 0.3333, 0.4565], ["N", 0.0, 0.5, 0.4421], ["N", 0.1667, 0.8333, 0.4421], ["N", 0.0, 0.0, 0.4421], ["N", 0.1667, 0.3333, 0.4421], ["N", 0.3333, 0.6667, 0.4421], ["N", 0.3333, 0.1667, 0.4421], ["N", 0.5, 0.5, 0.4421], ["N", 0.6667, 0.8333, 0.4421], ["N", 0.5, 0.0, 0.4421], ["N", 0.6667, 0.3333, 0.4421], ["N", 0.8333, 0.6667, 0.4421], ["N", 0.8333, 0.1667, 0.4421], ["Ga", 0.0, 0.5, 0.398], ["Ga", 0.1667, 0.8333, 0.398], ["Ga", 0.0, 0.0, 0.398], ["Ga", 0.1667, 0.3333, 0.398], ["Ga", 0.3333, 0.6667, 0.398], ["Ga", 0.3333, 0.1667, 0.398], ["Ga", 0.5, 0.5, 0.398], ["Ga", 0.6667, 0.8333, 0.398], ["Ga", 0.5, 0.0, 0.398], ["Ga", 0.6667, 0.3333, 0.398], ["Ga", 0.8333, 0.6667, 0.398], ["Ga", 0.8333, 0.1667, 0.398], ["N", 0.1667, 0.6667, 0.3836], ["N", 0.3333, 1.0, 0.3836], ["N", 0.1667, 0.1667, 0.3836], ["N", 0.3333, 0.5, 0.3836], ["N", 0.5, 0.8333, 0.3836], ["N", 0.5, 0.3333, 0.3836], ["N", 0.6667, 0.6667, 0.3836], ["N", 0.8333, 1.0, 0.3836], ["N", 0.6667, 0.1667, 0.3836], ["N", 0.8333, 0.5, 0.3836], ["N", 0.0, 0.8333, 0.3836], ["N", 1.0, 0.3333, 0.3836], ["H", 0.3333, 1.0, 0.3606], ["H", 0.1667, 0.1667, 0.3606], ["H", 0.3333, 0.5, 0.3606], ["H", 0.5, 0.8333, 0.3606], ["H", 0.6667, 0.6667, 0.3606], ["H", 0.6667, 0.1667, 0.3606], ["H", 0.8333, 0.5, 0.3606], ["H", 0.0, 0.8333, 0.3606], ["H", 1.0, 0.3333, 0.3606], ["Ga", 0.995, 0.4966, 0.9999], ["Ga", 0.1682, 0.8317, 0.0013], ["Ga", 0.004, 0.9962, 0.9988], ["Ga", 0.161, 0.3271, 0.0024], ["Ga", 0.3334, 0.668, 0.9996], ["Ga", 0.3317, 0.1615, 0.0016], ["Ga", 0.4967, 0.4943, 0.9995], ["Ga", 0.6673, 0.8299, 0.9957], ["Ga", 0.4994, 0.9966, 0.0009], ["Ga", 0.6611, 0.3245, 0.0001], ["Ga", 0.8344, 0.6634, 0.0005], ["Ga", 0.8342, 0.1634, 0.9998], ["N", 0.1645, 0.6614, 0.0141], ["N", 0.3345, 0.9969, 0.0155], ["N", 0.1647, 0.1626, 0.0156], ["N", 0.3312, 0.4987, 0.0137], ["N", 0.5035, 0.831, 0.0138], ["N", 0.4996, 0.3315, 0.0147], ["N", 0.6652, 0.6635, 0.0125], ["N", 0.8335, 0.9948, 0.0123], ["N", 0.667, 0.1622, 0.0146], ["N", 0.8282, 0.4938, 0.0144], ["N", 0.9999, 0.8283, 0.0152], ["N", 0.9964, 0.3314, 0.015], ["Ga", 0.1664, 0.6657, 0.0583], ["Ga", 0.3337, 0.9997, 0.059], ["Ga", 0.1659, 0.1655, 0.0589], ["Ga", 0.3333, 0.5003, 0.0581], ["Ga", 0.5013, 0.8332, 0.0579], ["Ga", 0.5004, 0.3336, 0.0585], ["Ga", 0.6665, 0.6669, 0.0575], ["Ga", 0.8331, 0.9986, 0.0573], ["Ga", 0.6669, 0.1663, 0.0585], ["Ga", 0.8326, 0.4992, 0.0583], ["Ga", 0.0, 0.833, 0.0586], ["Ga", 0.9991, 0.3332, 0.0587], ["N", 0.0, 0.5, 0.0729], ["N", 0.1667, 0.8333, 0.0729], ["N", 0.0, 0.0, 0.0729], ["N", 0.1667, 0.3333, 0.0729], ["N", 0.3333, 0.6667, 0.0729], ["N", 0.3333, 0.1667, 0.0729], ["N", 0.5, 0.5, 0.0729], ["N", 0.6667, 0.8333, 0.0729], ["N", 0.5, 0.0, 0.0729], ["N", 0.6667, 0.3333, 0.0729], ["N", 0.8333, 0.6667, 0.0729], ["N", 0.8333, 0.1667, 0.0729], ["Ga", 0.0, 0.5, 0.117], ["Ga", 0.1667, 0.8333, 0.117], ["Ga", 0.0, 0.0, 0.117], ["Ga", 0.1667, 0.3333, 0.117], ["Ga", 0.3333, 0.6667, 0.117], ["Ga", 0.3333, 0.1667, 0.117], ["Ga", 0.5, 0.5, 0.117], ["Ga", 0.6667, 0.8333, 0.117], ["Ga", 0.5, 0.0, 0.117], ["Ga", 0.6667, 0.3333, 0.117], ["Ga", 0.8333, 0.6667, 0.117], ["Ga", 0.8333, 0.1667, 0.117], ["N", 0.1667, 0.6667, 0.1314], ["N", 0.3333, 1.0, 0.1314], ["N", 0.1667, 0.1667, 0.1314], ["N", 0.3333, 0.5, 0.1314], ["N", 0.5, 0.8333, 0.1314], ["N", 0.5, 0.3333, 0.1314], ["N", 0.6667, 0.6667, 0.1314], ["N", 0.8333, 1.0, 0.1314], ["N", 0.6667, 0.1667, 0.1314], ["N", 0.8333, 0.5, 0.1314], ["N", 0.0, 0.8333, 0.1314], ["N", 1.0, 0.3333, 0.1314], ["Ga", 0.1667, 0.6667, 0.1755], ["Ga", 0.3333, 1.0, 0.1755], ["Ga", 0.1667, 0.1667, 0.1755], ["Ga", 0.3333, 0.5, 0.1755], ["Ga", 0.5, 0.8333, 0.1755], ["Ga", 0.5, 0.3333, 0.1755], ["Ga", 0.6667, 0.6667, 0.1755], ["Ga", 0.8333, 1.0, 0.1755], ["Ga", 0.6667, 0.1667, 0.1755], ["Ga", 0.8333, 0.5, 0.1755], ["Ga", 0.0, 0.8333, 0.1755], ["Ga", 1.0, 0.3333, 0.1755], ["N", 0.0, 0.5, 0.1899], ["N", 0.1667, 0.8333, 0.1899], ["N", 0.0, 0.0, 0.1899], ["N", 0.1667, 0.3333, 0.1899], ["N", 0.3333, 0.6667, 0.1899], ["N", 0.3333, 0.1667, 0.1899], ["N", 0.5, 0.5, 0.1899], ["N", 0.6667, 0.8333, 0.1899], ["N", 0.5, 0.0, 0.1899], ["N", 0.6667, 0.3333, 0.1899], ["N", 0.8333, 0.6667, 0.1899], ["N", 0.8333, 0.1667, 0.1899], ["Ga", 0.0, 0.5, 0.234], ["Ga", 0.1667, 0.8333, 0.234], ["Ga", 0.0, 0.0, 0.234], ["Ga", 0.1667, 0.3333, 0.234], ["Ga", 0.3333, 0.6667, 0.234], ["Ga", 0.3333, 0.1667, 0.234], ["Ga", 0.5, 0.5, 0.234], ["Ga", 0.6667, 0.8333, 0.234], ["Ga", 0.5, 0.0, 0.234], ["Ga", 0.6667, 0.3333, 0.234], ["Ga", 0.8333, 0.6667, 0.234], ["Ga", 0.8333, 0.1667, 0.234], ["N", 0.1667, 0.6667, 0.2484], ["N", 0.3333, 1.0, 0.2484], ["N", 0.1667, 0.1667, 0.2484], ["N", 0.3333, 0.5, 0.2484], ["N", 0.5, 0.8333, 0.2484], ["N", 0.5, 0.3333, 0.2484], ["N", 0.6667, 0.6667, 0.2484], ["N", 0.8333, 1.0, 0.2484], ["N", 0.6667, 0.1667, 0.2484], ["N", 0.8333, 0.5, 0.2484], ["N", 0.0, 0.8333, 0.2484], ["N", 1.0, 0.3333, 0.2484], ["H", 0.3333, 1.0, 0.2714], ["H", 0.1667, 0.1667, 0.2714], ["H", 0.3333, 0.5, 0.2714], ["H", 0.5, 0.8333, 0.2714], ["H", 0.6667, 0.6667, 0.2714], ["H", 0.6667, 0.1667, 0.2714], ["H", 0.8333, 0.5, 0.2714], ["H", 0.0, 0.8333, 0.2714], ["H", 1.0, 0.3333, 0.2714], ["Hf", 0.9228, 0.0956, 0.7571], ["Hf", 0.0802, 0.64, 0.7472], ["O", 0.7482, 0.9191, 0.8487], ["O", 0.5996, 0.6761, 0.7877], ["Hf", 0.0177, 0.8198, 0.9345], ["O", 0.6604, 0.5661, 0.8437], ["Hf", 0.7257, 0.2748, 0.756], ["Hf", 0.6508, 0.889, 0.8048], ["Hf", 0.2793, 0.7145, 0.808], ["O", 0.0802, 0.5653, 0.7913], ["O", 0.3309, 0.1718, 0.9613], ["O", 0.5628, 0.9884, 0.8379], ["O", 0.9594, 0.4798, 0.6779], ["O", 0.1779, 0.5622, 0.846], ["O", 0.9162, 0.6334, 0.9038], ["O", 0.8366, 0.1714, 0.9577], ["Hf", 0.6867, 0.0229, 0.7015], ["O", 0.8783, 0.8553, 0.9089], ["O", 0.4752, 0.7365, 0.8359], ["O", 0.1837, 0.8313, 0.96], ["O", 0.2426, 0.0587, 0.8034], ["O", 0.0344, 0.9738, 0.6767], ["O", 0.5201, 0.8527, 0.7226], ["O", 0.3277, 0.6869, 0.6722], ["O", 0.9808, 0.7117, 0.7207], ["O", 0.9339, 0.7441, 0.7931], ["Hf", 0.4143, 0.2339, 0.7978], ["O", 0.0982, 0.2939, 0.8446], ["Hf", 0.7929, 0.4671, 0.9329], ["O", 0.0402, 0.282, 0.784], ["O", 0.3743, 0.3403, 0.7664], ["O", 0.8337, 0.6784, 0.6728], ["O", 0.5579, 0.26, 0.8425], ["Hf", 0.7749, 0.6822, 0.8819], ["Hf", 0.8006, 0.5214, 0.7017], ["O", 0.8455, 0.932, 0.7895], ["Hf", 0.0872, 0.8973, 0.8237], ["O", 0.7189, 0.6478, 0.7251], ["Hf", 0.2209, 0.3986, 0.7566], ["O", 0.3912, 0.35, 0.8285], ["O", 0.8571, 0.6532, 0.9587], ["Be", 0.7455, 0.8695, 0.921], ["O", 0.4973, 0.542, 0.6721], ["Be", 0.2532, 0.7615, 0.6869], ["O", 0.6243, 0.7356, 0.898], ["O", 0.2855, 0.467, 0.9195], ["O", 0.7338, 0.0867, 0.7849], ["Be", 0.9097, 0.8513, 0.7745], ["O", 0.3542, 0.7021, 0.9577], ["O", 0.5845, 0.1064, 0.729], ["Hf", 0.4663, 0.6433, 0.9308], ["Be", 0.2349, 0.9976, 0.6884], ["Hf", 0.0078, 0.3877, 0.8188], ["O", 0.0459, 0.235, 0.8999], ["Hf", 0.0095, 0.3366, 0.6998], ["O", 0.3251, 0.0283, 0.7196], ["Hf", 0.004, 0.3397, 0.9326], ["O", 0.335, 0.1469, 0.672], ["O", 0.6408, 0.455, 0.7886], ["O", 0.6566, 0.306, 0.9581], ["O", 0.2079, 0.8568, 0.672], ["O", 0.9311, 0.728, 0.8513], ["Hf", 0.665, 0.1786, 0.8226], ["O", 0.6627, 0.3547, 0.6733], ["Hf", 0.298, 0.2979, 0.9379], ["Hf", 0.4646, 0.5593, 0.8213], ["O", 0.8452, 0.2091, 0.8422], ["Hf", 0.2056, 0.4362, 0.8767], ["O", 0.9959, 0.9417, 0.7482], ["O", 0.9147, 0.495, 0.8449], ["O", 0.0929, 0.2344, 0.7304], ["O", 0.4648, 0.4804, 0.9572], ["O", 0.5044, 0.0073, 0.9013], ["Hf", 0.3989, 0.9148, 0.7457], ["O", 0.1322, 0.301, 0.961], ["O", 0.3949, 0.7429, 0.901], ["O", 0.1729, 0.8231, 0.9033], ["O", 0.0395, 0.0132, 0.849], ["O", 0.738, 0.0049, 0.9059], ["O", 0.1931, 0.8005, 0.8383], ["O", 0.1276, 0.488, 0.7328], ["O", 0.8404, 0.204, 0.7317], ["Hf", 0.3411, 0.8563, 0.9293], ["O", 0.5406, 0.0516, 0.6731], ["Hf", 0.4937, 0.3694, 0.8692], ["O", 0.4143, 0.548, 0.7339], ["Hf", 0.0688, 0.6492, 0.8717], ["O", 0.8138, 0.3606, 0.7979], ["O", 0.2234, 0.8096, 0.7742], ["Hf", 0.9062, 0.8443, 0.7081], ["O", 0.4114, 0.5072, 0.8677], ["O", 0.0221, 0.9677, 0.9593], ["O", 0.0819, 0.5019, 0.8996], ["O", 0.8451, 0.1716, 0.6738], ["O", 0.2529, 0.7534, 0.7212], ["Hf", 0.6666, 0.1231, 0.9305], ["Hf", 0.5713, 0.5248, 0.7536], ["O", 0.5433, 0.164, 0.784], ["Hf", 0.5692, 0.8829, 0.8747], ["O", 0.6471, 0.8447, 0.6741], ["Hf", 0.5011, 0.1886, 0.6982], ["O", 0.4617, 0.8449, 0.784], ["O", 0.6533, 0.8062, 0.9534], ["O", 0.8102, 0.9599, 0.7217], ["O", 0.5029, 0.9987, 0.9589], ["O", 0.1505, 0.3585, 0.6722], ["O", 0.652, 0.4829, 0.9016], ["O", 0.9689, 0.4761, 0.958], ["O", 0.3008, 0.5332, 0.7959], ["Hf", 0.9383, 0.1055, 0.8633], ["O", 0.8741, 0.4629, 0.739], ["Hf", 0.8121, 0.5572, 0.8161], ["Hf", 0.4754, 0.6747, 0.6965], ["O", 0.3469, 0.2571, 0.8978], ["O", 0.8093, 0.3102, 0.9121], ["O", 0.6105, 0.3612, 0.7293]]}, "definitions": "The barrier for holes is the channel's valence edge less the insulator's, and that for electrons is the insulator's conduction edge less the channel's. By our own rule, the glass's valence edge passes over one filled level for every 20 anions, which in oxides usually puts it 0.2 to 0.7 eV under the highest, and with nitrogen can put it further. Its conduction edge passes over up to as many empty levels that are spread over fewer than ten atoms.", "run_times": ["r²SCAN and HSE06 on the channel's crystal (4 atoms): 11 s on 16 vCPUs (Intel Xeon).", "melt, quench and vibrations of the glass with PET-MAD, 6 runs (104 atoms): 2,281 to 2,843 s each on 4 vCPUs (AMD EPYC).", "r²SCAN relaxation of the glass in the DFT code, 6 runs (104 atoms): 133 to 531 s each on 16 vCPUs (AMD EPYC).", "levels of the glass in the DFT code, once with HSE06 and twice with dielectric-dependent PBE0, 6 runs (104 atoms): 481 to 760 s each on 16 vCPUs (AMD EPYC).", "melt and quench of the insulator on the channel with PET-MAD, 10 runs (284 atoms): 1,080 to 3,690 s each on 16 vCPUs (AMD EPYC).", "r²SCAN relaxation of the stack in the DFT code, 10 runs (374 atoms): 522 to 1,413 s each on 16 vCPUs (AMD EPYC, Intel Xeon)."]}